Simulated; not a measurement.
{"formula": "Ti5Ru4Au", "space_group": "P4/mmm", "property": "Mössbauer parameters", "of": {"nucleus": "99Ru"}, "method": {"name": "r²SCAN", "program": "dft", "known_error": "In our tests its isomer shifts missed 11 measured ones by 0.06 mm/s on average, of a range of 1.9."}, "notes": ["The parameters are for atoms at rest. Velocities are for the γ ray of 89.4 keV. The coupling is eQVzz, for the excited level's tabulated quadrupole moment Q of +231 mb (Stone, IAEA, INDC(NDS)-0833, 2021). A site's number counts its element's sites in the structure's order.", "The isomer shift is against Ru metal, from the density at the nucleus by a straight line that is fitted to the measured shifts of 11 sites. Four of those are complex ions, which we calculated in salts of our own choice. We haven't compared this nucleus's calculated couplings with measured ones.", "Spin–orbit coupling is left out, which can move the gradients at and beside Au. In our tests it moved some heavy elements' by next to nothing, and Bi's in Bi₂Se₃ by over half."], "values": {"sites": {"Ru1": {"isomer_shift_mm_per_s": 0.04, "quadrupole_coupling_mm_per_s": 0.05, "Vzz_1e21_V_per_m2": 0.6, "asymmetry": 0, "Vzz_axis": "along c"}, "Ru2": {"isomer_shift_mm_per_s": 0.07, "quadrupole_coupling_mm_per_s": 0.09, "Vzz_1e21_V_per_m2": 1.15, "asymmetry": 0, "Vzz_axis": "along c"}}, "mean_isomer_shift_mm_per_s": 0.05}, "structure": {"cell": {"a": 3.058, "c": 16.003}, "sites": [["Ti", "1a", 0, 0, 0], ["Ti", "2g", 0, 0, 0.1919], ["Ti", "2g", 0, 0, 0.3839], ["Ru", "2h", 0.5, 0.5, 0.0959], ["Ru", "2h", 0.5, 0.5, 0.2888], ["Au", "1d", 0.5, 0.5, 0.5]], "relaxed_in": "r²SCAN", "starting_structure": "a calculated one from the Alexandria database"}, "ground_state": {"method": "r²SCAN", "program": "dft", "energy_above_hull_meV_per_atom": 47, "magnetic_order": "none"}, "notes_on_the_results": {"notes": ["By Löwdin's projections, Ru1's d orbitals hold 7.43 electrons, and dxy + dx²−y² − (dxz + dyz)/2 − dz² is −0.01, with z along the axis of Vzz; Ru2's d orbitals hold 7.42 electrons, and dxy + dx²−y² − (dxz + dyz)/2 − dz² is −0.04, with z along the axis of Vzz. These counts move charge from anions to cations, so they compare only between sites with like neighbours, and to about 0.03 electron. A positive imbalance makes Vzz more positive, but uneven p orbitals, which aren't counted, often outweigh it."]}, "run_times": {"this_property": ["r²SCAN single point with electric field gradients, 2 runs (10 atoms): 14 s (1,350 k-points) and 24 s (2,646 k-points) on 16 vCPUs (AMD EPYC).", "r²SCAN single point (10 atoms, 576 k-points): 34 s on 4 vCPUs (AMD EPYC).", "Together these used 12 vCPU-minutes."]}}